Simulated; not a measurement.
{"formula": "Cs2PuTa3O12", "space_group": "R-3m", "property": "altermagnetism and spin splitting", "method": {"name": "r²SCAN+U (U = 1 eV on Pu)", "program": "dft", "known_error": "Its classing of a given order agreed with a second analysis for all 137 antiferromagnets in our tests, so it is as sure as the calculated order and structure."}, "notes": ["The values leave out spin–orbit coupling.", "The remaining notes are on the crystal's structure and ground state.", "The moments on plutonium are the spins alone, without the orbital moment, which opposes the spin and is usually as large or larger. The real moments on plutonium, and their order, may be quite different, or they may vanish.", "With spin–orbit coupling a gap in r²SCAN+U is usually too narrow, so it needn't be nearer the real one than the gap without.", "r²SCAN+U can choose the wrong magnetic order, or give one to a crystal that really has none."], "caution": "The crystal's structure or ground state is in some doubt; see the notes after the results.", "structure": {"cell": {"a": 7.407, "c": 18.671}, "sites": [["Cs", "6c", 0, 0, 0.3843], ["Pu", "3a", 0, 0, 0], ["Ta", "9d", 0.5, 0, 0.5], ["O", "18h", 0.1244, 0.8756, 0.1852], ["O", "18h", 0.1273, 0.8727, 0.9384]], "relaxed_in": "r²SCAN+U (U = 1 eV on Pu)", "starting_structure": "a calculated one from the Alexandria database"}, "values": {"is_altermagnet": false, "largest_spin_moment_within_a_sphere_μB": 1.26}, "ground_state": {"method": "r²SCAN+U", "program": "dft", "energy_above_hull_meV_per_atom": 36, "magnetic_order": "antiferromagnetic"}, "notes_on_the_results": {"notes": ["In the calculated order, spins are parallel out to 7.41 Å, and opposed in all of the Pu–Pu pairs at 7.55 Å and in all at 10.58 Å. The real crystal's pattern can be another.", "It isn't an altermagnet, since a translation takes one spin's atoms to the other's, which makes the two spins' bands the same at every k-point. None of the orders that were searched is one.", "The remaining notes are on the crystal's structure and ground state.", "The ground state's band edges weren't searched for again with spin–orbit coupling, so its gap with that may be too wide."]}}